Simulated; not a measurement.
{"formula": "Na4RuN3", "space_group": "Cc", "property": "refractive index and optical absorption", "method": {"name": "r²SCAN by independent particles, moved to HSE06's gap, without excitons, local fields, phonons or spin–orbit coupling", "program": "dft", "known_error": "We have no test on magnets, and in our tests on 54 other crystals with direct gaps over 1.2 eV, it missed the refractive index measured below the gap by 3% on average."}, "notes": ["The onsets share the error of HSE06's gap. In our one test on a magnet of a 4d or 5d metal HSE06's gap was about 2 eV wider than the measured one, and in 44 magnetic insulators of 3d metals it missed by 0.7 eV on average.", "Coordinates of k are in the reciprocal axes of the conventional cell.", "The remaining notes are on the crystal's structure and ground state.", "r²SCAN can choose the wrong magnetic order, or give one to a crystal that really has none."], "caution": "Some of these results are doubtful; see the notes after them.", "structure": {"cell": {"a": 10.839, "b": 5.959, "c": 8.662, "beta": 114.22}, "sites": [["Na", "4a", 0, 0.1526, 0], ["Na", "4a", 0.0783, 0.3087, 0.678], ["Na", "4a", 0.1921, 0.1678, 0.4074], ["Na", "4a", 0.279, 0.3274, 0.0711], ["Ru", "4a", 0.4074, 0.1541, 0.79], ["N", "4a", 0.0623, 0.4982, 0.9166], ["N", "4a", 0.2496, 0.0159, 0.6961], ["N", "4a", 0.4471, 0.4279, 0.7417]], "relaxed_in": "r²SCAN", "starting_structure": "a guess, made by putting other elements into another crystal's structure, and relaxing or resizing it with learned potentials"}, "values": {"refractive_index_at_long_wavelengths": 2.15, "electronic_permittivity": 4.64, "refractive_index_at_589_nm": 2.09, "refractive_index_at_589_nm_by_polarisation": {"along b": 1.86, "at 16° from c": 2.03, "at 41° from a": 2.36}, "birefringence_at_long_wavelengths": 0.327, "birefringence_at_589_nm": 0.504, "abbe_number": null, "onset_of_direct_absorption_at_1_per_μm_eV": 1.81, "onset_above_band_gap_eV": 0.06, "onset_of_direct_absorption_at_10_per_μm_eV": 1.82, "direct_absorption_at_589_nm_per_μm": 2.6, "efficiency_of_an_ideal_solar_cell_0.5_μm_thick_by_direct_absorption_percent": 17.9}, "ground_state": {"method": "r²SCAN", "program": "dft", "energy_above_hull_meV_per_atom": 0, "magnetic_order": "antiferromagnetic"}, "notes_on_the_results": {"notes": ["Every transition is moved up by 1.15 eV, which makes the least direct gap 1.81 eV, as in HSE06. The band gap in HSE06 is 1.75 eV, and without phonons nothing is absorbed between the two.", "The transition across r²SCAN's least direct gap, at a point near k = (0.26, 0.46, 0.3), is weak: its Kane energy 2|p|²/m is 0.02 eV, as a mean over polarisations. No transition at that point up to 3.0 eV higher has a mean Kane energy of 1 eV. But absorption is strong just above that gap, so the transition across the least direct gap doesn't describe the edge.", "The polarisations' onsets lie close together: their spread, from where one reaches 1 per μm to where all do, is 0.03 eV.", "Up to 9 eV, the mean ε₂, smoothed by 0.1 eV, has a peak of 8.3 at 5.9 eV.", "Light of 589 nm lies above the direct gap, so the index there is the real part of a complex one, which we haven't tested and which can change fast with the wavelength. The mean index rises by 0.0623 from 656 to 486 nm, for an Abbe number of 17.5, which doesn't count, since the crystal absorbs at or near those wavelengths.", "Sunlight (AM1.5G) offers 21.1 mA/cm² above the band gap of 1.75 eV, of which a film 500 nm thick on a mirror, with no reflection at its front, absorbs 13.5 by direct transitions. With only the radiative loss of a perfect absorber with that gap, a film's efficiency would be 17.9%. That is as uncertain as the absorption near the edge.", "The shift exceeds the gap that it corrects, so the strength of the absorption near the edge is uncertain. Where that absorption is strong, the index is uncertain too, even at long wavelengths. In a magnet one shift for all transitions is crude, and those within an ion's own shell, which colour many such crystals, are missing.", "HSE06 can hold up moments and open a false gap in a compound of a 4d or 5d metal that is really a metal, as many ruthenates and molybdates are.", "The remaining notes are on the crystal's structure and ground state.", "Without a U, the gap in r²SCAN of a compound with moments on an open d shell can be several times too narrow.", "The ground state leaves out spin–orbit coupling, which is strong on Ru, and can change or remove the moments, and with them the order and any gap."]}, "run_times": {"this_property": ["HSE06 single point with band energies (16 atoms, 30 k-points, bands at 7 k-points, spin-polarised): 75 s on 16 vCPUs (Intel Xeon).", "r²SCAN single point with independent-particle optics (16 atoms, 189 k-points, 130 bands, k·p interpolation between the k-points, spin-polarised): 3.2 min on 16 vCPUs (Intel Xeon).", "r²SCAN single point with independent-particle optics (16 atoms, 189 k-points, 1 k-point for the optics, 32 empty bands, spin-polarised): 2.4 min on 16 vCPUs (Intel Xeon).", "Together these used 1.8 vCPU-hours."]}}